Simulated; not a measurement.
{"formula": "Cr3SBr4Cl3", "space_group": "P3m1", "property": "electric field gradients and quadrupole couplings", "method": {"name": "r²SCAN+U+rVV10 (U = 1 eV on Cr)", "program": "dft", "known_error": "In our tests on 74 crystals, none a known magnet or with a U, 83 quadrupole couplings lay typically 10% from the measured ones, but small ones can be far off, and in four salts with nearly degenerate d orbitals Fe's Mössbauer splittings were mostly 1.6 to 3 times too large."}, "notes": ["The gradients are for atoms at rest. Vzz is the tensor's principal value of largest size. A coupling is the size of eQVzz/h, for the isotope's tabulated quadrupole moment Q (Stone, IAEA, INDC(NDS)-0833, 2021). A site's number counts its element's sites in the structure's order.", "The gradients are those of the magnetic state, whose order, uneven filling of the orbitals or slight distortion can give a site a gradient or an asymmetry that the structure's symmetry forbids. Where it makes a site's atoms differ, the largest is given. An NQR line leaves out the hyperfine field of that order, which would split it.", "The remaining notes are on the crystal's structure and ground state.", "In our tests on five chlorides and bromides, the gap in r²SCAN with a U was up to 1.5 eV too narrow.", "r²SCAN+U+rVV10 can choose the wrong magnetic order, or give one to a crystal that really has none."], "values": {"sites": {"Cr": {"Vzz_1e21_V_per_m2": -0.86, "asymmetry": 0.06, "isotope": "53Cr", "quadrupole_coupling_size_MHz": 3.12, "highest_NQR_line_MHz": 1.56}, "S": {"Vzz_1e21_V_per_m2": -3.91, "asymmetry": 0.0, "isotope": "33S", "quadrupole_coupling_size_MHz": 6.56, "highest_NQR_line_MHz": 3.28}, "Br1": {"Vzz_1e21_V_per_m2": -0.78, "asymmetry": 0.0, "isotope": "79Br", "quadrupole_coupling_size_MHz": 5.83, "highest_NQR_line_MHz": 2.92}, "Br2": {"Vzz_1e21_V_per_m2": -32.1, "asymmetry": 0.02, "isotope": "79Br", "quadrupole_coupling_size_MHz": 240, "highest_NQR_line_MHz": 120}, "Cl": {"Vzz_1e21_V_per_m2": -13.8, "asymmetry": 0.5, "Vzz_axis": "at 89° to its shortest bond (to Cr)", "isotope": "35Cl", "quadrupole_coupling_size_MHz": 27.3, "highest_NQR_line_MHz": 14.2}}}, "structure": {"cell": {"a": 7.103, "c": 5.898}, "sites": [["Cr", "3d", 0.1639, 0.8361, 0], ["S", "1a", 0, 0, 0.2093], ["Br", "1b", "1/3", "2/3", 0.7366], ["Br", "3d", 0.8355, 0.1645, 0.7511], ["Cl", "3d", 0.4916, 0.5084, 0.2153]], "relaxed_in": "r²SCAN+U+rVV10 (U = 1 eV on Cr)", "starting_structure": "a calculated one, made by putting other elements into a structure from the Materials Project or the Crystallography Open Database and relaxing it with the learned potential PET-OMat"}, "ground_state": {"method": "r²SCAN+U+rVV10", "program": "dft", "energy_above_hull_meV_per_atom": 30, "magnetic_order": "ferromagnetic"}, "notes_on_the_results": {"notes": ["By Löwdin's projections, Cl's p orbital along the axis of Vzz holds 1.95 electrons, and the two across it 1.75 each on average. These counts move charge from anions to cations, so they compare only between sites with like neighbours, and to about 0.03 electron. In our tests an imbalance of under 0.2 electron followed the gradient poorly."]}, "run_times": {"this_property": ["r²SCAN+U+rVV10 single point with electric field gradients (11 atoms, 216 k-points, spin-polarised): 38 s on 16 vCPUs (Intel Xeon).", "r²SCAN+U+rVV10 single point (11 atoms, 216 k-points, spin-polarised): 28 s on 16 vCPUs (Intel Xeon).", "Together these used 18 vCPU-minutes."]}}